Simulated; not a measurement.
{"formula": "Ti2CS", "space_group": "P6_3/mmc", "property": "relaxed structure and ground state", "method": {"name": "vdW-DF3-opt2", "program": "VASP 6.6.1", "in_general": "The crystal is relaxed with density functional theory in VASP, a plane-wave PAW code, using vdW-DF3-opt2, a nonlocal van der Waals functional, with spin. DFT starts from a learned potential's guess (PET-MAD or PET-OMat) where that lies near the starting structure, and from the starting structure too where the guess goes far. A few collinear magnetic orders are tried wherever a moment survives, and the relaxation keeps the starting symmetry unless such an order lowers it. All this is at 0 K, for perfectly ordered crystals, without zero-point energy, spin–orbit coupling or a Hubbard U. VASP gives the energies, forces and stresses, and our own optimiser moves the atoms and the cell, with the stress corrected for the finite cutoff."}, "values": {"volume_Å3_per_atom": 12.29, "density_g_per_cm3": 4.72, "formation_energy_eV_per_atom": -1.392, "band_gap_eV": 0.0, "magnetic_order": "none"}, "structure": {"cell": {"a": 3.184, "c": 11.201}, "sites": [["Ti", "4f", "1/3", "2/3", 0.5994], ["C", "2a", 0, 0, 0], ["S", "2c", "1/3", "2/3", 0.25]], "relaxed_in": "vdW-DF3-opt2", "starting_structure": "a measured one from the Crystallography Open Database", "before_relaxation": {"space_group": "P6_3/mmc", "cell": {"a": 3.21, "c": 11.2}, "sites": [["Ti", "4f", "1/3", "2/3", 0.599], ["C", "2a", 0, 0, 0], ["S", "2c", "1/3", "2/3", 0.25]]}}, "measured": ["Measured at an unlisted temperature: a = 3.210 Å and c = 11.200 Å (Wyckoff, Crystal Structures, volume 1, 1963; COD 9008971). The relaxed volume is 1.6% smaller. In the measured cell, the relaxed fractional coordinates put every atom within 0.01 Å of its measured place."], "notes_on_the_results": {"notes": ["Relaxed Ti₂CS: space group P6_3/mmc, 8 atoms in the primitive cell, 12.29 Å³ per atom, 4.72 g/cm³", "Neighbours: Ti has 3 C at 2.15 Å, 3 S at 2.49 Å and 10 Ti (3 at 2.89, 6 at 3.18 and 1 at 3.37 Å) [TiC₃S₃ octahedron, angles 79 to 96°]. C has 6 Ti at 2.15 Å. S has 6 Ti at 2.49 Å.", "Formation energy: −1.392 eV per atom, from ω-Ti (space group P6/mmm; vdW-DF3-opt2 puts this form 12 meV per atom lower than hcp Ti), graphite (space group P6_3/mmc) and orthorhombic S₈ (space group Fddd).", "Magnetism: no moments. No lower state came from starting with parallel spins.", "Band gap (vdW-DF3-opt2): none, so it is a metal. Its electrons could fill whole bands, but these overlap the next by at least 0.89 eV. The density of states at the Fermi level, averaged over about 0.1 eV, is 0.23 per eV per atom."]}, "run_times": {"this_calculation": ["VASP, vdW-DF3-opt2 single point, 4 runs (8 atoms): from 53 s (300 k-points, light settings) to 84 s (588 k-points) on 16 vCPUs, summing to 4.7 min.", "The learned potential PET-OMat, finite-difference Hessian to precondition DFT's relaxation, 2 runs (8 atoms): 8 to 9 s each on 4 vCPUs.", "VASP, vdW-DF3-opt2 relaxation, 2 runs (8 atoms): 2.4 min (243 k-points, 4 steps) and 4.5 min (588 k-points, 3 steps) on 16 vCPUs (AMD EPYC).", "VASP, vdW-DF3-opt2 single point with band energies (8 atoms, 576 k-points, bands at 123 k-points): 2.2 min on 16 vCPUs (AMD EPYC).", "Together these used 3.7 vCPU-hours."]}}